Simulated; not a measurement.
{"formula": "ZrIrBi", "space_group": "F-43m", "property": "large polarons", "method": {"name": "r²SCAN, by Fröhlich's model and Feynman's solution of it, from the band masses, the Born charges and the vibrations at Γ", "program": "dft", "known_error": "In our tests on six simple semiconductors and halides, the electrons' coupling lay within 20% of the value that follows from measurements in five (listed by Devreese, arXiv:cond-mat/0004497) and was half of it in CuCl (whose measured phonon we took from memory), and holes, edges of d or f bands and compounds of Pb, Bi or Po weren't tested."}, "notes": ["Spin–orbit coupling is left out. Where an edge is made of the levels of Ir or Bi, other than s levels, it can change that carrier's mass severalfold, and the other values change with the mass.", "Masses are in electron masses, at the polar phonons' energy from each band edge, and α is the Fröhlich coupling. The model leaves out short-range forces, which can trap a carrier whatever its α.", "The remaining notes are on the crystal's structure and ground state.", "Without spin–orbit coupling, the gap in r²SCAN of a compound of Pb, Bi or Po can be far wider than the real one, as it is in PbTe and Bi₂Te₃.", "With spin–orbit coupling a gap in r²SCAN is usually too narrow, so it needn't be nearer the real one than the gap without."], "caution": "Some of these results are doubtful; see the notes after them.", "structure": {"cell": {"a": 6.443}, "sites": [["Zr", "4a", 0, 0, 0], ["Ir", "4c", 0.25, 0.25, 0.25], ["Bi", "4b", 0.5, 0.5, 0.5]], "relaxed_in": "r²SCAN", "starting_structure": "a calculated one, made by putting other elements into a structure from the Materials Project or the Crystallography Open Database and relaxing it with the learned potential PET-OMat"}, "values": {"electron_frohlich_coupling": 0.097, "electron_polaron_binding_meV": 2.3, "electron_polaron_mass_m_e": 0.086, "hole_frohlich_coupling": 0.242, "hole_polaron_binding_meV": 5.8, "hole_polaron_mass_m_e": 0.6, "mean_longitudinal_polar_phonon_meV": 24}, "ground_state": {"method": "r²SCAN", "program": "dft", "energy_above_hull_meV_per_atom": 0, "magnetic_order": "none"}, "notes_on_the_results": {"notes": ["ε∞ is 18.31 and ε₀ is 24.6, and 1/ε∞ − 1/ε₀, as a mean over directions, is 0.0139. The longitudinal polar modes that screen most lie between 19 and 25 meV.", "Electrons, at Γ: the conductivity mass is 0.085, and α uses ⟨√m⟩² = 0.085. Summed over the polar modes, α is 0.10, and with a mean phonon of 24 meV the length √(ħ/2mω) is 43.5 Å. The polaron is bound by 2.3 meV, and its mass is 0.086.", "Holes, at Γ: the conductivity mass is 0.57, and α uses ⟨√m⟩² = 0.53, over 3 bands. Summed over the polar modes, α is 0.24, and with a mean phonon of 24 meV the length √(ħ/2mω) is 17.4 Å. The polaron is bound by 5.8 meV, and its mass is 0.60. By direction and band, the masses run from about 0.068 to 2.5 or more, so one mass stands for them only roughly.", "With so narrow a calculated gap, ε∞ and a light band's mass can be far off, and the polarons' values with them."]}, "run_times": {"this_property": ["r²SCAN DFPT Γ-point phonons, permittivity and Born charges with their ground state (3 atoms, 8×8×8 k-mesh, further k-points of its own for the field's response): 36 s on 4 vCPUs (AMD EPYC).", "r²SCAN single point with band energies (3 atoms, 7×7×7 k-mesh, bands at 49 k-points): 6 s on 4 vCPUs (AMD EPYC).", "Together these used 2.8 vCPU-minutes."]}}